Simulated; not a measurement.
{"formula": "Mg2Tl", "space_group": "P-62m", "property": "phonon-limited electrical resistivity", "method": {"name": "Harmonic phonons and their coupling to the electrons by linear response in PBEsol, with spin–orbit coupling, and then the Boltzmann equation, whose result our own script scales to the converged plasma energy", "program": "dft", "known_error": "In our tests on 16 heavy metals it gave 0.6 to 1.3 times the measured resistivities, and typically 0.85 times."}, "notes": ["The mesh of phonons stands for a supercell 14 Å wide. The electrons' smearing of 0.4 eV, with which the phonons were calculated, can hide a weak charge-density wave. For the sums over the Fermi surface, the phonons and their coupling were interpolated onto a much denser mesh.", "The resistivity that is given without an axis is the inverse of the conductivity's mean over directions, the mean free path is a mean too, and the plasma energy a root mean square.", "The mean free path isn't scaled to the converged plasma energy, and its convergence with the mesh for the Fermi surface wasn't checked. With an eighth of the points on the mesh for the Fermi surface, the resistivity comes out within 1%, and the wire's differs by under 1%. The full mesh's density of states is within 3% of the converged one. The phonons' own mesh wasn't refined.", "In our tests on 19 superconductors, which were without spin–orbit coupling, λ in PBEsol missed the value inferred from experiment by a factor of 1.4 on average.", "It's in PBEsol since we don't run r²SCAN's linear response with spin–orbit coupling."], "structure": {"cell": {"a": 8.116, "c": 3.633}, "sites": [["Mg", "3f", 0.3762, 0, 0], ["Mg", "3g", 0.7171, 0, 0.5], ["Tl", "1a", 0, 0, 0], ["Tl", "2d", "1/3", "2/3", 0.5]], "relaxed_in": "r²SCAN", "starting_structure": "a calculated one from the Materials Project"}, "values": {"resistivity_300K_microohm_cm": 22, "resistivity_by_axis_300K_microohm_cm": {"a": 29, "c": 15}, "resistivity_rise_300K_percent_per_K": 0.35, "resistivity_77K_microohm_cm": 4.6, "resistivity_of_8nm_wire_along_best_of_three_axes_300K_microohm_cm": 22, "current_weighted_mean_free_path_300K_nm": 7.6, "drude_lifetime_300K_fs": 8.0, "electronic_thermal_conductivity_by_wiedemann_franz_300K_W_per_m_K": 33, "plasma_energy_eV": 5.3, "plasma_energy_by_axis_eV": {"a": 4.6, "c": 6.4}, "root_mean_square_fermi_speed_1e6_m_per_s": 0.81, "states_of_both_spins_at_fermi_level_per_eV_per_atom": 0.37, "electron_phonon_coupling_lambda": 0.53, "transport_electron_phonon_coupling": 0.52, "phonon_energy_below_which_half_of_the_transport_coupling_lies_meV": 6.4, "phonon_energy_below_which_half_of_the_resistivity_at_77K_lies_meV": 5.6}, "ground_state": {"method": "r²SCAN", "program": "dft", "energy_above_hull_meV_per_atom": 0, "magnetic_order": "none"}, "notes_on_the_results": {"notes": ["In μΩ cm, the resistivity is 1207 times the transport coupling, λ_tr, over the square of the plasma energy in eV, times 0.98 for how fully 300 K excites the phonons, and times 0.99 for the rest: the current favours the states that scatter least, and the bands change within kT of the Fermi level. The rise with temperature and the value at 77 K are by Ziman's formula, which at 77 K lay 10 to 80% above the full Boltzmann equation in our tests.", "The wire is a square one along c, the best of three directions at right angles, whose walls scatter every electron diffusely. Wires in other directions may differ: in our two tests on cubic metals, they gave up to 7% more in NiAl, and about twice as much in ReO₃."]}, "run_times": {"this_property": ["PBEsol single point, 2 runs (9 atoms): 7 s (63 k-points) and 20 s (504 k-points) on 4 vCPUs (AMD EPYC).", "PBEsol relaxation, 2 runs (9 atoms): 16 s (250 k-points, 3 steps) and 32 s (504 k-points, 4 steps) on 4 vCPUs (AMD EPYC).", "PBEsol+SOC DFPT electron–phonon coupling with its ground state, Boltzmann resistivity and Eliashberg equations (9 atoms, 128 k-points, 16-point q-mesh, 3,456-point fine k- and q-mesh): 13 min on 60 vCPUs (AMD EPYC).", "Together these used 13 vCPU-hours."]}}